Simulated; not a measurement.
{"formula": "Nb6FeCu", "space_group": "I4/mmm", "property": "electric field gradients and quadrupole couplings", "method": {"name": "r²SCAN", "program": "dft", "known_error": "In our tests on 74 crystals, none a known magnet or with a U, 83 quadrupole couplings lay typically 10% from the measured ones, but small ones can be far off, and in four salts with nearly degenerate d orbitals Fe's Mössbauer splittings were mostly 1.6 to 3 times too large."}, "notes": ["The gradients are those of the magnetic state, whose order, uneven filling of the orbitals or slight distortion can give a site a gradient or an asymmetry that the structure's symmetry forbids.", "The remaining notes are on the crystal's structure and ground state.", "r²SCAN puts the magnetic metals Cr, Fe and Co too low in energy beside many of their compounds, so one that has been made can seem unstable, most of all where that element is among its competing phases.", "r²SCAN can give a metal moments that are too large, or that the real one lacks, and can choose the wrong order."], "caution": "Some of these results are doubtful; see the notes after them.", "structure": {"cell": {"a": 4.642, "c": 12.273}, "sites": [["Nb", "4e", 0, 0, 0.248], ["Nb", "8g", 0, 0.5, 0.1202], ["Fe", "2a", 0, 0, 0], ["Cu", "2b", 0, 0, 0.5]], "relaxed_in": "r²SCAN", "starting_structure": "a calculated one from the Alexandria database"}, "values": {"sites": null}, "ground_state": {"method": "r²SCAN", "program": "dft", "energy_above_hull_meV_per_atom": 96, "magnetic_order": "antiferromagnetic"}, "notes_on_the_results": {"notes": ["The gradients are for atoms at rest. Vzz is the tensor's principal value of largest size, in 10²¹ V/m², and η its asymmetry. C_Q is the size of eQVzz/h, for ⁶³Cu, which has spin 3/2 and Q = −220 mb (Stone, IAEA, INDC(NDS)-0833, 2021). A site's number counts its element's sites in the structure's order. None is given as a value, since a gradient at Cu didn't settle.", "The gradient at Cu didn't settle, since its Vzz of about +0.44 changes by 0.11 on a coarser mesh of k-points.", "Vzz at other sites: Nb1 +4.32, Nb2 +4.23, Fe −2.50.", "At another element's site that isn't called unsure, a coarser mesh of k-points may change the gradient by up to a quarter, or by 0.04 × 10²¹ V/m² where it is small."]}, "run_times": {"this_property": ["r²SCAN single point with electric field gradients, 2 runs (16 atoms, spin-polarised): 34 s (324 k-points) and 74 s (726 k-points) on 16 vCPUs (Intel Xeon)."]}}